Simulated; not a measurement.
{"formula": "Sc2OsIr", "space_group": "Fm-3m", "property": "optical response and colour of a metal", "method": {"name": "r²SCAN", "program": "dft", "known_error": "In our tests on 21 metals, its reflectance near 633 nm missed the measured one by 4 percentage points in the median, but by 19 to 28 in copper, TiN and AuAl₂, and in an earlier test by 38 in VN."}, "notes": ["The spectrum is that of independent particles, without local fields or spin–orbit coupling. The free electrons' damping isn't calculated, but taken as 0.1 eV. The transitions between bands are smeared by 0.1 eV, and their lifetimes, which would smooth peaks and dips, are left out.", "A reflectance is a flat surface's at normal incidence, and the colour is that of its mirror reflection in daylight. They and ε are means over polarisations. The film is free-standing and has that mean ε, and the sunlight is AM1.5G. The sphere is far smaller than the wavelength, and a value for a range is a mean over photon energy. The dip is the lowest clear local minimum from 390 to 750 nm, and its place is only rough.", "The lowest plasmon is taken as the first energy at which ε₁ rises through zero with an ε₂ under 2, or under 5 if that zero is sharp. The strongest peak of energy loss can lie far higher. Over 8 eV ε₁ often grazes zero, so the plasmon can be many eV wide, and another zero could have counted. Its energy hasn't been tested against measurement."], "values": {"unscreened_plasma_energy_of_free_electrons_eV": 7.1, "lowest_plasmon_eV": 12.63, "interband_onset_eV": null, "reflectance_percent": {"450 nm": 40, "550 nm": 44, "633 nm": 51, "650 nm": 51}, "permittivity_at_633_nm": {"ε1": -0.18, "ε2": 17}, "dip_in_reflectance": {"wavelength_nm": 450, "reflectance_percent": 40}, "interband_ε2": {"0.5 eV": 4.3, "0.75 eV": 2.1, "1 eV": 1.5, "1.25 eV": 2.7, "1.5 eV": 14, "2 eV": 15, "3 eV": 13, "5 eV": 16}, "plasmonic_quality_−ε1/ε2_at_633_nm": 0.01, "colour_CIELAB": {"L*": 73, "a*": 4, "b*": 5, "C*": 7}, "sunlight_absorbed_by_an_opaque_piece_percent": 42, "daylight_through_a_10_nm_film_percent": 32, "absorption_of_a_small_sphere_in_water_um2_per_um3": {"400 to 700 nm": 15, "700 to 1350 nm": 8.2}, "mean_interband_ε2_from_800_to_2500_nm": 4.1}, "structure": {"cell": {"a": 6.408}, "sites": [["Sc", "8c", 0.25, 0.25, 0.25], ["Os", "4a", 0, 0, 0], ["Ir", "4b", 0.5, 0.5, 0.5]], "relaxed_in": "r²SCAN", "starting_structure": "a calculated one from the Materials Project"}, "ground_state": {"method": "r²SCAN", "program": "dft", "energy_above_hull_meV_per_atom": 15, "magnetic_order": "none"}, "notes_on_the_results": {"notes": ["The mean ε₁ first rises through zero at 1.35 eV, but with an ε₂ of 7.9 that is too damped to count as a plasmon. The lowest zero that is sharp, or has little loss, is the plasmon at 12.63 eV.", "Up to 8 eV, the mean ε₂ of the transitions between bands has local peaks of 18 at 1.8 eV and 19 at 4.3 eV. It is already over 1 at 0.3 eV, the lowest energy that is looked at, so no onset is given. A clear window, in which it stays under 1 just above the plasmon, is looked for only where the plasmon lies under 5 eV.", "Between 0.5 and 5 eV, a small sphere of it in water absorbs with its most prominent peak at 1.29 eV, where its cross-section for each volume is 23 μm² per μm³ and ε is −4.5 + 6.0i. By 5 eV that cross-section has risen further, to 33. The sphere's plasmon needs ε₁ near −3.5 and a small ε₂."]}, "run_times": {"this_property": ["r²SCAN single point with independent-particle optics (4 atoms, 1,024 k-points, 69 bands, k·p interpolation between the k-points): 22 s on 4 vCPUs (AMD EPYC)."]}}